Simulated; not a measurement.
{"formula": "MnInCr4S8", "space_group": "F-43m", "property": "surface energy and work function", "of": {"face": "(1 0 0)", "terminations": ["half a plane of In, with Cr2S2 at 1.21 Å beneath it as cut", "half a plane of In, with Cr2S2 at 1.21 Å beneath it as cut"]}, "method": {"name": "r²SCAN on a slab", "program": "dft", "known_error": "In our r²SCAN tests on four faces of Fe and Ni, work functions were 0.25 to 1.0 eV too low, and Fe's mean surface energy matched measurement; other magnets' are untested."}, "notes": ["The slab was started in the crystal's magnetic order, and no other was tried at the face.", "The surface stress is rough: in our test on one face of a metal, it went from 0.8 to 1.9 N/m with the mesh and the thickness.", "The moments are sizes, for each element's outermost atoms, however deep those lie. Each is within a sphere whose radius is about 0.4 of its atom's shortest bond, so a change in that bond at the face changes the value by that alone.", "The cut leaves half of one plane on each side, and a face that ends in a whole plane can have very different values.", "The cut breaks 7.7 Cr–S (2.41 Å) and 3.8 In–S (2.47 Å) bonds per nm², for the two new faces together.", "The slab's two sides end in the same planes, but their atoms may lie differently, so its energy and stress are their means, and any pair of numbers has one for each.", "The slab is bare and stoichiometric. A learned potential (PET-OMat) chose its cut and starting positions, from which r²SCAN relaxed it, with its middle held. A reconstruction may have been missed, and no other thickness was tried.", "The remaining notes are on the crystal's structure and ground state.", "Without a U, r²SCAN can turn an insulating sulfide or selenide with moments into a metal, as r²SCAN did GaV₄S₈ in our tests, though most such metals had no gap in HSE06 either.", "r²SCAN can give a metal moments that are too large, or that the real one lacks, and can choose the wrong order."], "caution": "Some of these results are doubtful; see the notes after them.", "structure": {"cell": {"a": 10.21}, "sites": [["Mn", "4a", 0, 0, 0], ["In", "4c", 0.25, 0.25, 0.25], ["Cr", "16e", 0.6283, 0.6283, 0.6283], ["S", "16e", 0.3897, 0.3897, 0.3897], ["S", "16e", 0.8645, 0.8645, 0.8645]], "relaxed_in": "r²SCAN", "starting_structure": "a guess, made by putting other elements into another crystal's structure, and relaxing or resizing it with learned potentials", "slab": {"atoms": 56, "thickness_A": 10.2, "surface_cell": {"a": 7.22, "b": 14.44, "gamma": 90.0}}}, "values": {"mean_surface_energy_J_per_m2": 0.65, "work_function_eV": null, "mean_tensile_surface_stress_averaged_over_directions_N_per_m": 1.6, "outer_atoms_move_out_from_slab_middle_A": [{"In": 0.46}, {"In": 0.47}], "moment_within_spheres_of_topmost_atoms_μB": [{"Cr": 2.67, "Mn": 4.15}, {"Cr": 2.67, "Mn": 4.16}], "their_moment_within_spheres_in_the_crystal_μB": [{"Cr": 2.86, "Mn": 4.08}, {"Cr": 2.86, "Mn": 4.08}]}, "ground_state": {"method": "r²SCAN", "program": "dft", "energy_above_hull_meV_per_atom": 11, "magnetic_order": "ferrimagnetic"}, "notes_on_the_results": {"notes": ["The crystal has next to no gap, but the slab has one of 0.60 eV, and its Fermi level is taken at the middle of that. So its levels are unreliable, and aren't given as values.", "Another cut of this face gives 0.69 J/m², as the mean of its two sides.", "The remaining notes are on the crystal's structure and ground state.", "The ground state's Fermi level lies about 0.8 eV above a gap of about 0.7 eV, with 1 electron between them for every 14 atoms."]}, "run_times": {"this_property": ["The learned potential PET-OMat, first guess at the structure, which DFT may not use (14 atoms): 10 s on 4 vCPUs (AMD EPYC).", "The learned potential PET-OMat, screening and relaxations of candidate slabs, 3 runs (at most 96 atoms): from 2.5 min (1 face) to 4.2 min (7 faces) on 16 vCPUs (AMD EPYC), summing to 9.3 min.", "r²SCAN relaxation in a fixed cell, 5 runs (spin-polarised, cell with vacuum): from 38 s (28 atoms, 25 k-points, 5 steps) to 4.5 min (42 atoms, 20 k-points, 6 steps) on 16 vCPUs (AMD EPYC), summing to 11 min.", "r²SCAN single point, 10 runs (spin-polarised): from 45 s (28 atoms, 64 k-points, cell with vacuum) to 4.9 min (28 atoms, 440 k-points) on 16 vCPUs, summing to 23 min.", "r²SCAN single point with band energies (56 atoms, 32 k-points, bands at 14 k-points, spin-polarised, cell with vacuum): 4.0 min on 16 vCPUs (AMD EPYC).", "Together these used 12 vCPU-hours.", "These runs were for 5 cuts of its faces together."]}}